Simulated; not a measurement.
{"formula": "FeNbO4", "space_group": "C2/m", "property": "lattice thermal conductivity", "of": {"temperature_K": 600}, "method": {"name": "the phonons' Boltzmann equation with three-phonon, four-phonon and isotope scattering but none by spins, and wave-like tunnelling between branches, on forces from r²SCAN+U", "program": "The DFT code, phono3py 4.13 and FourPhonon 1.3, with our own scripts for the force constants", "known_error": "In our test of r²SCAN near 300 K on 7 crystals with such strongly damped phonons, it was typically a factor of 1.4 from the measured value, and mostly too low. None of those was a metal or a magnet, or held hydrogen."}, "notes": ["The crystal is taken as perfectly ordered, and any mixing of its elements on one kind of site, as in a solid solution, would usually lower the conductivity, and greatly if their masses differ widely.", "The conductivity is a mean over directions, for the perfect lattice as it is at 0 K, whether or not that survives to this temperature.", "The force constants were fitted to the forces in 58 randomly displaced supercells, with Born charges found by perturbation theory with PBEsol+U, on the crystal as relaxed in that, with a U of 3.5 eV on Fe.", "The strongest bonds set the cubic forces' share, which says little of a loosely held atom.", "The carriers' medians are weighted by the heat that each mode carries, and that of the free path needn't be the product of the other two. These medians follow whichever modes still carry the heat, so more scattering can raise them.", "Branches are counted from the lowest at each wavevector.", "The phonons' mesh has 910 wavevectors, and a listed mode's share of the heat is that of all its equivalent wavevectors together. The modes nearest Γ also stand for the longer waves that the mesh misses, so their shares, and those of the lowest frequencies, depend on the mesh.", "Tunnelling between branches is in the conductivity, and is left out of the shares of the heat and of the medians.", "The grains' walls are taken to scatter every phonon. The values by axis within one grain have the bulk crystal's tunnelling.", "The heat capacity and the diffusivity too are the vibrations' alone.", "Wavevectors q are in the reciprocal axes of the conventional cell.", "The remaining notes are on the crystal's structure and ground state.", "In our tests on oxides, the gap in r²SCAN with a U missed measured ones by 0.5 eV on average, and was about as often too wide as too narrow.", "r²SCAN+U can choose the wrong magnetic order, or give one to a crystal that really has none."], "caution": "Some of these results are doubtful; see the notes after them.", "values": {"conductivity_W_per_m_K": 4.5, "conductivity_by_axis_W_per_m_K": {"a": 4.0, "b": 5.6, "c": 3.8}, "isotopically_pure_conductivity_W_per_m_K": 4.5, "conductivity_in_100_nm_grains_W_per_m_K": 3.5, "conductivity_by_axis_within_one_100_nm_grain_W_per_m_K": {"a": 2.9, "b": 4.6, "c": 2.9}, "frequency_below_which_heat_is_carried_in_100_nm_grains_cm-1": {"50%": 91, "90%": 384}, "percent_of_heat_by_the_lowest_three_branches_in_100_nm_grains": 65, "lattice_thermal_diffusivity_mm2_per_s": 1.5, "isochoric_heat_capacity_MJ_per_m3_K": 2.98, "heat_carriers": {"median_free_path_nm": 19, "median_speed_km_per_s": 3.3, "median_lifetime_ps": 4.4, "percent_of_heat_capacity_that_carries_half_the_heat": 0.79}, "frequency_below_which_heat_is_carried_cm-1": {"50%": 72, "90%": 324}, "percent_of_heat_by_frequency_cm-1": {"0 to 100": 66, "100 to 200": 17, "200 to 300": 6, "300 to 400": 5, "400 to 500": 1, "500 to 600": 2, "over 600": 4}, "percent_of_heat_by_branch": {"1": 37, "2": 22, "3": 15, "4": 4, "5": 2, "6": 1, "7 to 36": 19}, "modes_that_carry_the_most_heat": [{"branch": 1, "at": "q = (1/5, 0, 0)", "equivalent_wavevectors": 2, "frequency_cm-1": 18, "speed_km_per_s": 3.2, "lifetime_ps": 190, "percent_of_heat": 4.5}, {"branch": 1, "at": "q = (0, 1/13, 0)", "equivalent_wavevectors": 2, "frequency_cm-1": 20, "speed_km_per_s": 3.0, "lifetime_ps": 92, "percent_of_heat": 2.6}, {"branch": 2, "at": "q = (0, 1/13, 0)", "equivalent_wavevectors": 2, "frequency_cm-1": 21, "speed_km_per_s": 3.4, "lifetime_ps": 68, "percent_of_heat": 2.4}, {"branch": 1, "at": "q = (0, 1/13, 1/7)", "equivalent_wavevectors": 4, "frequency_cm-1": 32, "speed_km_per_s": 3.3, "lifetime_ps": 38, "percent_of_heat": 2.1}, {"branch": 2, "at": "q = (0, 0, 1/7)", "equivalent_wavevectors": 2, "frequency_cm-1": 24, "speed_km_per_s": 3.1, "lifetime_ps": 60, "percent_of_heat": 1.9}, {"branch": 1, "at": "q = (0, 0, 1/7)", "equivalent_wavevectors": 2, "frequency_cm-1": 22, "speed_km_per_s": 2.9, "lifetime_ps": 66, "percent_of_heat": 1.8}, {"branch": 1, "at": "q = (1/5, 0, −1/7)", "equivalent_wavevectors": 2, "frequency_cm-1": 26, "speed_km_per_s": 3.2, "lifetime_ps": 54, "percent_of_heat": 1.8}, {"branch": 1, "at": "q = (1/5, 1/13, 0)", "equivalent_wavevectors": 4, "frequency_cm-1": 30, "speed_km_per_s": 3.9, "lifetime_ps": 22, "percent_of_heat": 1.6}], "heat_capacity_weighted_anharmonic_linewidth_percent_of_frequency": 5.3, "cubic_forces_at_classical_thermal_displacements_percent_of_harmonic": 20, "four_phonon_percent_of_heat_carrying_phonons_scattering": 12, "tunnelling_percent_of_conductivity": 17}, "structure": {"cell": {"a": 12.549, "b": 3.838, "c": 6.694, "beta": 107.55}, "sites": [["Fe", "4i", 0.1985, 0, 0.3103], ["Nb", "4i", 0.1032, 0, 0.7279], ["O", "4i", 0.054, 0, 0.3657], ["O", "4i", 0.137, 0, 0.0091], ["O", "4i", 0.2568, 0, 0.6472], ["O", "4i", 0.3651, 0, 0.2988]], "relaxed_in": "r²SCAN+U (U = 2.5 eV on Fe)", "starting_structure": "a calculated one from the Materials Project"}, "ground_state": {"method": "r²SCAN+U", "program": "dft", "energy_above_hull_meV_per_atom": 0, "magnetic_order": "antiferromagnetic"}, "notes_on_the_results": {"notes": ["The forces are those of the antiferromagnetic state that was calculated, at 0 K. Its spins then have less symmetry than the crystal, so the fit averages the force constants over their domains, and misses the harmonic forces by 0.9%. Heat that the spins carry is left out, and so is their scattering of phonons. That scattering would lower the lattice's part, above all where the spins are disordered. In our test at 300 K, MnF₂, MnO and MnTe, and NiO and Fe₂O₃ with a U, came out at 0.7 to 1.4 times their measured conductivities, but Cr₂O₃ at 3.4 times.", "The conductivity would be 12% higher without four-phonon scattering, and unchanged in the relaxation-time approximation.", "Our own correction for the longest sound waves, which phono3py's mesh samples poorly, gives 11% of the conductivity.", "Tunnelling isn't calculated again for the mean values without four-phonon scattering, with one isotope of each element and in grains, but is held at 0.76 W/(m K).", "By the fitted force constants, the lowest optical mode at Γ is 99 cm⁻¹, moving the atoms mostly along b, with 82% of its kinetic energy on Nb and 11% on O; and the lowest mode of the waves that double the cell, at q = (0, 0, 1/2), is 55 cm⁻¹, moving the atoms mostly along b, with 52% of its kinetic energy on Nb, 25% on O and 22% on Fe.", "At 600 K its phonons are strongly damped. Heat then also shifts their frequencies, which is left out, and can change the value by a third or more.", "A separate calculation of its harmonic spectrum, by frozen waves, found no imaginary mode at its own wavevectors."]}, "run_times": {"this_property": ["Drawing of randomly displaced supercells: 3 s on 4 vCPUs (AMD EPYC).", "r²SCAN+U single point, 62 runs (spin-polarised): from 14 s (72 atoms, 4 k-points) to 82 s (120 atoms, 2×2×2 k-mesh) on 16 vCPUs (AMD EPYC), summing to 33 min.", "PBEsol+U single point, 2 runs (24 atoms, spin-polarised): 9 s (36 k-points) and 18 s (144 k-points) on 16 vCPUs (AMD EPYC).", "PBEsol+U relaxation (24 atoms, 36 k-points, spin-polarised, 6 steps): 12 s on 16 vCPUs (AMD EPYC).", "PBEsol+U single point with band energies, 3 runs (24 atoms, 144 k-points, spin-polarised): from 20 s (bands at 15 k-points) to 33 s (bands at 102 k-points) on 16 vCPUs (AMD EPYC), summing to 77 s.", "PBEsol+U DFPT permittivity and Born charges with their ground state (24 atoms, 48 k-points, 4×4×4 k-mesh for the field's response in a reduced basis, spin-polarised): 4.7 min on 16 vCPUs (AMD EPYC).", "phono3py and FourPhonon, phonon Boltzmann transport with three-phonon scattering and randomly sampled four-phonon processes, after a fit of force constants to given forces (12 atoms, 910 three-phonon q-points): 7.9 min on 16 vCPUs (AMD EPYC).", "Together these used 13 vCPU-hours."]}}